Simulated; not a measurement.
{"formula": "Mn2Pd6Pt", "space_group": "C2/m", "property": "altermagnetism and spin splitting", "method": {"name": "r²SCAN", "program": "dft", "known_error": "Its classing of a given order agreed with a second analysis for all 137 antiferromagnets in our tests, so it is as sure as the calculated order and structure."}, "notes": ["In the calculated order, spins are opposed in all of the Mn–Mn pairs at 2.86 Å and in none at 3.85 Å. The real crystal's pattern can be another.", "The values leave out spin–orbit coupling.", "The remaining notes are on the crystal's structure and ground state.", "r²SCAN can give a metal moments that are too large, or that the real one lacks, and can choose the wrong order."], "values": {"is_altermagnet": false, "largest_spin_moment_within_a_sphere_μB": 4.15}, "structure": {"cell": {"a": 11.748, "b": 3.848, "c": 6.246, "beta": 108.34}, "sites": [["Mn", "4i", 0.443, 0, 0.6714], ["Pd", "4i", 0.1074, 0, 0.6633], ["Pd", "4i", 0.2207, 0, 0.3359], ["Pd", "4i", 0.3333, 0, 0.9982], ["Pt", "2a", 0, 0, 0]], "relaxed_in": "r²SCAN", "starting_structure": "a calculated one from the Alexandria database"}, "ground_state": {"method": "r²SCAN", "program": "dft", "energy_above_hull_meV_per_atom": 12, "magnetic_order": "antiferromagnetic"}, "notes_on_the_results": {"notes": ["It isn't an altermagnet, since a translation takes one spin's atoms to the other's, which makes the two spins' bands the same at every k-point. None of the orders that were searched is one."]}}